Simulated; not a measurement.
{"fragment": "F", "formula": "F", "covered_by": "F*, 12 in the cell, or 8.9 a nm²", "face": "Mo₃Si(110)", "about": "Part of a network of reactions for the thermal atomic layer deposition of Mo3Si on itself. The slab was cut from the crystal at rev-vdW-DF2's lattice (a = 4.891 Å), and is 6.7 Å thick, with its lowest 44% of atoms held and Si outermost. In rev-vdW-DF2 it had the lowest surface energy of 15 endings of 5 low-index faces that aren't polar, each in its smallest cell, at chemical potentials midway between those of the film's equilibria with its two neighbouring solids. In rev-vdW-DF2's tests of this slab with Cl, CO and an adatom, a finer k-mesh than the energies' moved an energy of adsorption by up to 0.008 eV (0.5%), a wider cell (where the site was the same) by 0.005 eV (0.3%), and more held layers by 0.05 eV (3.1%), where the percentages are of those energies' mean size.", "method": "Plane-wave PAW DFT in our DFT code. rev-vdW-DF2 made the structures and vibrations, from starts that learned potentials proposed, and r²SCAN+rVV10, optB88-vdW and RPBE are single points on those structures. optB88-vdW is close kin to rev-vdW-DF2, so their agreement shows little. RPBE has no dispersion, so it binds large fragments too weakly, to the slab and to each other. A star marks what is adsorbed. Energies are electronic, with no zero-point energy unless they say so. PET-MAD ran with D3 dispersion. The slab is Mo48Si24, with its lowest 32 atoms held, in a cell of 1.35 nm² by 22.5 Å, with a dipole correction. Its k-mesh is 2×2 shifted for structures and 3×3 shifted for energies, which are extrapolated from a Gaussian smearing of 0.2 eV. Each energy had a search for lower electronic states. rev-vdW-DF2's also tested for a magnet, and the other methods have spin only where it found one. In a bond or a structure the slab's atoms are marked (s) and the layer's (l), and z is from the slab's highest atom under the layer alone. Atoms count as bonded within 1.22 times the sum of their covalent radii plus 0.1 Å, and hollows of different stacking aren't told apart. Wavenumbers are with the slab held still, so by the reduced mass the stretch of a bond to one of its atoms is too low, by up to about half where that atom is much the lighter. The layer is held still too, so the stretch of a heavy atom's bond to one of its light atoms can be several times too low. The layer's copies are spectators, and whatever the equation names is added to them. Every structure has that same count, which stay whole on the slab but are arranged anew, and its energy is taken against the layer alone, as its own search arranged it, which needn't be the lowest way. What is added can squeeze the spectators into the rest of a small cell, which can cost more than on a wide face at this coverage. Only a metal atom that is added, bare or in a complex, may bond to spectators, and not if one of its ligands is their like. Any other bond to one counts as another species, and so as another step. Whether such a layer would form, or last at a process's temperature, isn't tested here.", "the_layer_alone_in_rev-vdW-DF2": {"copies_by_their_bonds": {"F to 1 Si": 7, "F to 1 Mo and 1 Si": 4, "F to 1 Mo": 1}, "it_rebuilds_the_face": "It moves atoms of the slab by up to about 1.1 Å."}, "known_errors": ["Against 9 binding energies of H, O and small molecules on Ru, Rh and Ir, derived from measurements, the mean absolute error was 0.33 eV (29% of the mean size) in rev-vdW-DF2, 0.49 (43%) in r²SCAN+rVV10, 0.33 (29%) in optB88-vdW and 0.29 (25%) in RPBE. In rev-vdW-DF2, all of them were too strong. RPBE's error is mostly that of NH₃ and two alkanes, which it binds too weakly or not at all. In rev-vdW-DF2, 7 differences between them of over 0.2 eV (0.61 on average) were 25% off, and 100% had the right sign. So rev-vdW-DF2 missed our pass mark (0.2 eV and 25%, with differences under 50% off and 85% right in sign). Trends between faces are barely tested. No measured case had a halogen, a precursor or a large ligand, or was on Mo or a compound.", "That check is of clean faces. Among spectators only two values were checked, water's binding among O on Ru and CO's barrier to burning among O on Rh (with 0.44 of a layer, against the measured 0.5), and the mean absolute error was 0.18 eV (20% of the mean size) in rev-vdW-DF2, 0.33 (37%) in r²SCAN+rVV10, 0.18 (21%) in optB88-vdW and 0.27 (30%) in RPBE. These are too few for a pass.", "A lower arrangement may exist. A fragment that is no step's reactant has seldom had such a start.", "Of 161 random states and tops on covered faces, a search twice as long from another seed found one lower by over 0.1 eV for 29 (18%), by 1.12 eV at most, and only a higher one for 25. It found one for 1 of the 2 that had none.", "In 14 random cases with no spin in the narrower cells, VASP's r²SCAN+rVV10 gave the saddles' heights over their two ends within 0.008 eV of this program's on average (1.0% of their mean size), and 0.04 eV at worst."], "search": "The learned potential PET-MAD relaxed 116 starts, and then 64 changes to the lowest. Another learned potential relaxed the lowest again. DFT relaxed 5 of the proposed structures.", "reaction": "F(g) → F*", "its_energy_eV": {"covered": {"rev-vdW-DF2": -4.91, "r²SCAN+rVV10": -4.84, "optB88-vdW": -4.89, "RPBE": -4.27, "range": "0.64 eV, 14% of their mean size (0.07 eV without RPBE)", "signs": "agree"}, "clean": {"rev-vdW-DF2": -5.09, "r²SCAN+rVV10": -4.92, "optB88-vdW": -5.08, "RPBE": -4.7}}, "rise_from_the_clean_face_eV": {"rev-vdW-DF2": 0.19, "r²SCAN+rVV10": 0.07, "optB88-vdW": 0.19, "RPBE": 0.42, "range": "0.35 eV, 161% of their mean size (0.12 eV without RPBE)", "signs": "agree"}, "in_rev-vdW-DF2": {"bonded": "F to 1 Mo", "bonded_on_the_clean_face": "F to 1 Si", "bonds_to_the_slab_Å": {"F1–Mo(s)": [1.89]}, "bader_charge_e": -0.59, "work_function_eV": {"the_layer_alone": 6.55, "with_it": 6.67}, "wavenumbers_cm-1": "163 172 563", "to_the_nearest_spectators_Å": ["F1–F(l) 2.63", "F1–F(l) 2.72", "F1–F(l) 2.80"], "structure_Å": "F1 0.00 0.00 0.60; Mo(s) -0.10 -0.33 -1.26; F(l) 0.63 2.55 0.38; F(l) -2.67 0.32 1.01; F(l) 2.61 1.01 0.66"}, "notes_on_the_results": {"doubts": ["F*, with the layer, moves an atom of the slab by about 1.27 Å, so it doesn't simply lie on the face as that was cut."]}, "run_times": ["a search for a fragment's layers with the learned potential PET-MAD (104 atoms): 5,550 s on 16 vCPUs (AMD EPYC).", "anneals by molecular dynamics, and relaxations with a learned potential, and not DFT (84 atoms): 130 s on one shared H100.", "relaxations with a learned potential, and not DFT, 2 runs (84 to 85 atoms): 1 to 2 s each on one shared H100.", "rev-vdW-DF2 relaxation of a slab in our DFT code, 10 runs (84 to 85 atoms): 80 to 187 s each on 16 vCPUs (AMD EPYC, Intel Xeon).", "rev-vdW-DF2 single point on a slab in our DFT code, with a search for lower electronic states, 4 runs (84 to 85 atoms): 78 to 1,213 s each on 16 vCPUs (AMD EPYC, Intel Xeon).", "a search for a fragment's poses with the learned potential PET-MAD (73 atoms): 41 s on 16 vCPUs (AMD EPYC).", "a search for a fragment's poses among spectators with the learned potential PET-MAD (85 atoms): 573 s on 16 vCPUs (Intel Xeon).", "r²SCAN+rVV10 single point on a slab in our DFT code, with a search for lower electronic states, 2 runs (84 to 85 atoms): 145 to 181 s each on 16 vCPUs (AMD EPYC).", "optB88-vdW single point on a slab in our DFT code, with a search for lower electronic states, 2 runs (84 to 85 atoms): 82 to 104 s each on 16 vCPUs (AMD EPYC).", "RPBE single point on a slab in our DFT code, with a search for lower electronic states, 2 runs (84 to 85 atoms): 54 to 55 s each on 16 vCPUs (AMD EPYC, Intel Xeon).", "rev-vdW-DF2 force constants of an adsorbate by finite differences in our DFT code (85 atoms): 85 s on 16 vCPUs (AMD EPYC)."]}